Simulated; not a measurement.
{"formula": "Cu2MgSnSe4", "space_group": "I-4", "property": "point defect", "of": {"defect": "Al on Mg's site"}, "method": {"name": "HSE06 supercell at one k-point, with the atoms held where r²SCAN left them after a search in PBEsol, and corrected for its size", "program": "VASP 6.6.1, with our DFT code for the band gap and the permittivities, and pydefect 0.10.1 for the correction", "known_error": "Twenty donors' levels were 0.13 eV from measured ones on average, but the eight deeper than 0.1 eV were 0.3 off and the worst 1.2."}, "notes": ["Only the nearest neighbours are listed, so longer bonds may be left out.", "A shallow level's depth isn't the hybrid's own, since the model takes its mass and permittivity from the study in r²SCAN.", "The remaining notes are on the crystal's structure and ground state.", "r²SCAN puts Cu's and Ag's filled d levels too high, so such a compound's gap is typically 0.6 to 1.1 eV too narrow, and can close."], "caution": "Some of these results are doubtful; see the notes after them.", "values": {"host_band_gap_eV": 0.97, "stable_charges": [1, 0], "transition_levels": [{"charges": "+1/0", "above_valence_band_eV": 0.96, "below_conduction_band_eV": 0.01, "kind": "shallow donor"}]}, "structure": {"cell": {"a": 5.754, "c": 11.597}, "sites": [["Cu", "2a", 0, 0, 0], ["Cu", "2c", 0, 0.5, 0.25], ["Mg", "2b", 0, 0, 0.5], ["Sn", "2d", 0, 0.5, 0.75], ["Se", "8g", 0.2267, 0.25, 0.1239]], "relaxed_in": "r²SCAN", "starting_structure": "a calculated one from the Open Quantum Materials Database"}, "ground_state": {"method": "r²SCAN", "program": "our DFT code", "energy_above_hull_meV_per_atom": 21, "magnetic_order": "none"}, "notes_on_the_results": {"notes": ["Charges from +1 to −1 were calculated, in a supercell of 48 atoms whose images lie 10.8 Å apart. There, at one mean-value k-point, away from Γ, VASP relaxed ten defect structures with PBEsol, and then, with r²SCAN, the best at each charge that the defect held. A relaxation stops, often at its first step in the second functional, once it is predicted to gain under 4 meV more in the first or 8 meV in the second, and that gain is counted. One that runs out of steps may have up to 50 meV left. The size correction (after Kumagai and Oba) uses a static permittivity of 12.0 to 12.1 by axis, from our DFT code's perturbation theory with r²SCAN. That functional gives this crystal a direct gap of only 0.27 eV, so the permittivity is a rough one, from a coarse k-mesh that avoids the points of high symmetry.", "VASP then ran HSE06 on two of the defect's structures and on the perfect cell, with the atoms held. Those are the states that were stable in r²SCAN or might become so, and the hybrid hasn't tested any other charge. The valence-band top is the perfect cell's highest level, moved by r²SCAN's step from its k-point to the true top, and the gap of 1.0 eV is HSE06's by our DFT code. These values leave out spin–orbit coupling, which narrows the ground state's gap by 0.03 eV.", "As the Fermi level rises through the gap, the defect's charge goes from +1 to 0. (+1/0) is shallow: no deeper state of its electron was found, and a hydrogen-like model with a calculated band mass of 0.11 free-electron masses binds it by roughly 0.01 eV. No negative state was found to be stable in the gap.", "Counting from the valence-band top, the study from r²SCAN's energies, in the same gap, has (+1/0) shallow, about 0.01 eV from the conduction-band bottom by a hydrogen-like model.", "At a charge of +1, it has 4 Se at 2.44 Å, where Mg had 4 Se at 2.57 Å.", "At a charge of −1 the extra electrons spread widely from each of the search's usual starting structures that settled in PBEsol, whose conduction band lies too low. So three distorted starting structures were relaxed again at a k-point where that band lies 0.27 eV higher. None gave a settled structure with those electrons localised in the gap. A DX centre isn't ruled out."]}, "run_times": {"this_property": ["Our DFT code, r²SCAN single point (8 atoms, 4×4×4 k-mesh): 11 s on 4 vCPUs (AMD EPYC).", "Our DFT code, HSE06 single point with band energies, 2 runs (8 atoms, 75 k-points): 57 s (bands at 1 k-point) and 78 s (bands at 3 k-points) on 16 vCPUs (AMD EPYC).", "Our DFT code, HSE06 single point (8 atoms, 75 k-points): 39 s on 16 vCPUs (AMD EPYC).", "Our DFT code, r²SCAN single point with band energies (8 atoms, 5×5×5 k-mesh, bands at 4 k-points): 13 s on 4 vCPUs (AMD EPYC).", "Our DFT code, r²SCAN DFPT permittivity and Born charges with their ground state (8 atoms, 4×4×4 k-mesh): 3.1 min on 16 vCPUs (AMD EPYC).", "Our DFT code, r²SCAN DFPT Γ-point phonons with their ground state (8 atoms, 4×4×4 k-mesh): 12 min on 16 vCPUs (AMD EPYC).", "pydefect, finite-size charge corrections, 12 runs: 2 to 3 s each on 4 vCPUs (AMD EPYC), summing to 29 s.", "Its runs, timed or not, include those on the perfect crystal, and the semilocal search for the defect's structures."]}}